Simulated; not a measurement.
{"formula": "Mg2Co5AlB2", "space_group": "P4/mbm", "property": "orbital make-up of the electronic states", "method": {"name": "r²SCAN, with Löwdin's projections of the states", "program": "our DFT code", "known_error": "In our tests on 61 crystals, our DFT code and VASP agreed within 0.05 eV on a centre and 1 point on a share nine times in ten, but another choice of orbitals often changes a share by 10 to 60% of itself, and typically moves a centre by 0.1 eV, or by 0.3 for an early metal's d and 0.7 for a metal's p."}, "notes": ["Our DFT code projects the states on free atoms' orbitals, made orthogonal by Löwdin's method, and our own script averages over energy, so counts and shares are approximate.", "A shell's centre is the mean energy of the middle 80% of its filled states, over all its element's atoms, and its marks are the means around their 10% and 90% points. Its count includes its share of the bonds, so a formally empty shell has one too.", "Energies are from the Fermi level, and states are counted down to −12 eV, or −17 for Al 3p and B 2p. A shell may have gaps between its marks, so its centre is a mean and needn't be a level. Weight in a distant band can pull a mark far out, and the centre too.", "Densities of states are of both spins, and are converged to about 5%, except beside narrow peaks and in dips. Those at the Fermi level are averaged over about 0.1 eV, so beside a steep edge they take in its tail.", "The rest of the states lies in shells that aren't named, such as most elements' outer s, or in no orbital, as between the atoms. Most metals' empty p shells aren't projected on, so their neighbours' counts and shares take in part of that weight.", "The remaining notes are on the crystal's structure and ground state.", "r²SCAN puts the magnetic metals Cr, Fe and Co too low in energy beside many of their compounds, so one that has been made can seem unstable, most of all where that element is among its competing phases."], "values": {"filled_shells": {"Co 3d": {"electrons_per_atom": 8.0, "centre_eV": -1.66, "lower_mark_eV": -3.9, "upper_mark_eV": -0.5}, "Al 3p": {"electrons_per_atom": 2.6, "centre_eV": -3.49, "lower_mark_eV": -6.9, "upper_mark_eV": -1.2}, "B 2p": {"electrons_per_atom": 2.8, "centre_eV": -4.22, "lower_mark_eV": -6.7, "upper_mark_eV": -1.7}}, "states_at_the_fermi_level_per_eV_per_atom": 0.4, "mean_states_per_eV_per_atom_in_ranges_from_the_fermi_level": {"−1.5 to 0 eV": 1.49, "−0.3 to 0 eV": 0.53, "0 to 0.3 eV": 0.31, "0 to 1.5 eV": 0.4}, "shares_at_the_fermi_level_percent": {"Co 3d": 73, "B 2p": 9, "Al 3p": 5, "the rest": 13}, "states_at_the_fermi_level_per_eV_per_atom_of_its_element": {"Co 3d": 0.59, "Al 3p": 0.21, "B 2p": 0.18}}, "structure": {"cell": {"a": 8.74, "c": 2.759}, "sites": [["Mg", "4g", 0.1771, 0.6771, 0], ["Co", "2c", 0, 0.5, 0.5], ["Co", "8j", 0.0687, 0.2211, 0.5], ["Al", "2a", 0, 0, 0], ["B", "4g", 0.3776, 0.8776, 0]], "relaxed_in": "r²SCAN", "starting_structure": "a calculated one from the Alexandria database"}, "ground_state": {"method": "r²SCAN", "program": "our DFT code", "energy_above_hull_meV_per_atom": 19, "magnetic_order": "none"}, "notes_on_the_results": {"notes": ["Within 1.5 eV of the Fermi level the density of states, per eV and atom and averaged over about 0.1 eV, is highest (2.47) at −0.90 eV. It stays above half of that from −1.33 to −0.38 eV. Within 1.5 eV of the Fermi level it is lowest (0.23) at +0.35 eV."]}, "run_times": {"this_property": ["Our DFT code, r²SCAN single point with density of states (20 atoms, 208 k-points, 1,536-point k-mesh for the density of states): 35 s on 16 vCPUs (AMD EPYC)."]}}